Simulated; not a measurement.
{"material": "amorphous Zr₀.₉Hf₀.₁O₂ on monolayer MoTe₂", "family": "amorphous insulators on monolayer channels", "design": {"channel": "MoTe2", "host": "Zr", "guest": "Hf", "share": 0.1, "nitrogen": 0}, "what": "one periodic stack of amorphous Zr₀.₉Hf₀.₁O₂ and monolayer MoTe₂, with two interfaces", "formula": "Hf5Mo12Zr41H8O96Te24", "method": "A stack is periodic, with one perfect trigonal prismatic sheet of 12 formula units between the two faces of a film of the insulator. The film was melted and quenched alone by the learned potential PET-MAD, with every mass set to 25 u, and four hydrogens on each face, which extra anions balance (two H₂O in an oxide). Restraints kept it within 21 Å, the anions apart, and each hydrogen on an anion near its face. That potential, with D3's dispersion, laid the sheet on the film and set the stack's height. Then r²SCAN+rVV10 relaxed its atoms for up to about eight steps at Γ, and r²SCAN at one other k-point lined up the sheet and the film's middle by the potentials at their atoms. The insulator's edges are medians over 6 cells of the glass alone, which PET-MAD quenched and r²SCAN relaxed. They are from PBE0 with 1/ε∞ of exact exchange, in one snapshot of PET-MAD's zero-point and 300 K vibrations. The sheet is cut from the 2H crystal, as r²SCAN+rVV10 relaxes that. Its edges are the free sheet's in HSE06, each moved as spin–orbit coupling moves r²SCAN's. The code is our DFT code, but for the crystal, the spin–orbit shifts and the glass's ε∞, which are VASP's.", "check_against_measurements": {"summary": "This method failed its check, against 20 barriers for holes by photoemission on MoS₂ and WS₂ of one or more layers. A change of insulator was 1.31 eV off (root mean square), where 0.5 was allowed and predicting no change gives 1.28. The values were 1.0 eV off, and the worst, one each of TiO₂ and ZnO, 2.5 eV. Three changes of channel on silica were 0.95 eV off, against 0.57. Six conduction edges by internal photoemission were from 0.4 eV too low to 1.4 eV too high. These figures are from before hydrogen was tethered to the anions in the melt. The channel's gap, which the barrier for electrons subtracts, is unchecked, as are the density, the permittivity and the bonds.", "properties": {}}, "caveats": ["The barriers rest on the dipoles of the film's faces, which the potential and the assumed amount of hydrogen set, and the standard errors leave that out. The potential feels no long-range field, and nothing keeps a film unpolarised. So a stack's barriers are for the film's middle, between faces whose own can differ by 2 eV. An insulator that is grown on a sheet may meet it quite differently, and its screening of the sheet's gap isn't included.", "A stack has a gap if r²SCAN gives it over 0.3 eV at its one k-point. The others are averaged in, and the mean is unsound if they are the majority.", "By our own rule, a cell is partly crystallised if its cations' strongest Bragg peak is over half a perfect crystal's. Glassy ones have 0.15 to 0.4 of it, and some lie between.", "The hybrid's gaps of these glasses can miss those of real films by about 2 eV either way. Silica's is 9.9 eV against a measured 8.9 (Afanas'ev and Stesmans, 2000).", "The quick quench leaves defects in some films, such as molecules of water, or silicon with under four anions."], "this_stack": {"electron_barrier_ev": 0.872, "hole_barrier_ev": 3.331, "r2scan_gap_at_one_k_point_ev": 1.529}, "mean_of_all_stacks": {"electron_barrier_ev": 1.371, "hole_barrier_ev": 2.832, "percent_with_a_gap": 100.0}, "partly_crystallised": false, "strongest_bragg_peak_of_the_cations": 0.252, "closest_pair_across_without_hydrogen": {"atoms": "Te–O", "angstrom": 3.1}, "hydrogens_on_no_anion": 0, "oxygens_with_two_or_more_hydrogens": 0, "quench_ps": 13.8, "structure_from_learned_potential": {"lattice_angstrom": [[12.271, 0.0, 0.0], [-6.135, 10.627, 0.0], [0.0, 0.0, 24.664]], "sites_fractional": [["Mo", 0.1598, 0.6805, 0.0743], ["Te", 0.8277, 0.3482, 0.0021], ["Te", 0.8252, 0.3493, 0.1476], ["Mo", 0.3271, 0.0146, 0.0748], ["Te", 0.994, 0.6812, 0.0012], ["Te", 0.9937, 0.6807, 0.1475], ["Mo", 0.16, 0.1808, 0.0751], ["Te", 0.8288, 0.8491, 0.0011], ["Te", 0.8288, 0.8484, 0.1466], ["Mo", 0.3269, 0.5147, 0.0745], ["Te", 0.9936, 0.1844, 0.0035], ["Te", 0.9933, 0.1811, 0.1481], ["Mo", 0.4935, 0.8479, 0.0738], ["Te", 0.1595, 0.5134, 0.002], ["Te", 0.1618, 0.5159, 0.148], ["Mo", 0.4927, 0.3472, 0.0743], ["Te", 0.1614, 0.0142, 0.0021], ["Te", 0.1602, 0.0139, 0.1478], ["Mo", 0.6611, 0.6828, 0.0739], ["Te", 0.3259, 0.347, 0.0017], ["Te", 0.327, 0.3482, 0.1473], ["Mo", 0.828, 0.0149, 0.0742], ["Te", 0.4935, 0.6809, 0.0012], ["Te", 0.4946, 0.6825, 0.1469], ["Mo", 0.66, 0.1818, 0.0742], ["Te", 0.3261, 0.8472, 0.0018], ["Te", 0.3262, 0.8469, 0.1465], ["Mo", 0.8269, 0.5154, 0.0742], ["Te", 0.4927, 0.1803, 0.0014], ["Te", 0.4934, 0.1814, 0.1476], ["Mo", 0.9948, 0.848, 0.0743], ["Te", 0.6596, 0.5145, 0.0015], ["Te", 0.6593, 0.5152, 0.1466], ["Mo", 0.9937, 0.3497, 0.076], ["Te", 0.6607, 0.0145, 0.0011], ["Te", 0.6611, 0.015, 0.1457], ["O", 0.0512, 0.4981, 0.7519], ["Zr", 0.831, 0.2847, 0.6019], ["O", 0.3123, 0.6262, 0.6076], ["O", 0.8082, 0.2729, 0.3871], ["Zr", 0.3892, 0.1859, 0.3305], ["O", 0.3005, 0.4488, 0.3611], ["O", 0.4716, 0.5678, 0.6562], ["O", 0.1637, 0.8707, 0.4832], ["Zr", 0.3861, 0.673, 0.7908], ["O", 0.7818, 0.9134, 0.5695], ["O", 0.628, 0.0953, 0.4506], ["O", 0.4385, 0.9426, 0.685], ["O", 0.4419, 0.3154, 0.2742], ["O", 0.8811, 0.7325, 0.6638], ["O", 0.4895, 0.1043, 0.7677], ["O", 0.5095, 0.8523, 0.5934], ["Zr", 0.5631, 0.0045, 0.5434], ["Zr", 0.4542, 0.6024, 0.3854], ["O", 0.761, 0.1347, 0.6519], ["Zr", 0.9482, 0.4693, 0.4179], ["O", 0.9723, 0.8317, 0.547], ["Zr", 0.9735, 0.797, 0.4615], ["O", 0.0286, 0.3594, 0.4487], ["O", 0.9954, 0.772, 0.2939], ["Zr", 0.6849, 0.7773, 0.5118], ["Zr", 0.7522, 0.3834, 0.3095], ["O", 0.4305, 0.1859, 0.5094], ["O", 0.266, 0.4997, 0.8069], ["O", 0.8699, 0.9007, 0.4774], ["O", 0.7619, 0.6584, 0.4903], ["O", 0.1192, 0.6804, 0.6536], ["O", 0.9528, 0.2172, 0.7965], ["Zr", 0.9863, 0.0811, 0.8263], ["O", 0.5331, 0.3928, 0.6564], ["O", 0.2837, 0.5034, 0.5215], ["Hf", 0.0935, 0.946, 0.3377], ["O", 0.6616, 0.7831, 0.4244], ["O", 0.1999, 0.6667, 0.5198], ["Zr", 0.4101, 0.3291, 0.4753], ["Zr", 0.3776, 0.4831, 0.5895], ["O", 0.8025, 0.0324, 0.2633], ["O", 0.6883, 0.7605, 0.2644], ["O", 0.16, 0.2851, 0.7052], ["Zr", 0.1174, 0.358, 0.7693], ["Zr", 0.9916, 0.8586, 0.7284], ["O", 0.3163, 0.145, 0.6112], ["Hf", 0.3235, 0.0118, 0.6683], ["O", 0.1729, 0.2493, 0.817], ["Zr", 0.1285, 0.336, 0.5155], ["O", 0.2236, 0.8958, 0.6022], ["Zr", 0.0865, 0.6808, 0.3252], ["O", 0.6276, 0.4045, 0.4761], ["Zr", 0.6699, 0.5964, 0.6581], ["Zr", 0.2799, 0.1837, 0.7881], ["O", 0.0702, 0.0102, 0.7787], ["O", 0.8399, 0.7266, 0.3878], ["O", 0.3902, 0.8939, 0.5039], ["O", 0.9816, 0.0706, 0.6257], ["O", 0.7036, 0.0617, 0.7786], ["O", 0.5179, 0.6491, 0.5455], ["Zr", 0.0243, 0.7731, 0.612], ["O", 0.9111, 0.9239, 0.321], ["O", 0.0417, 0.083, 0.9022], ["O", 0.7042, 0.3369, 0.579], ["O", 0.4915, 0.9049, 0.2525], ["Hf", 0.4829, 0.742, 0.6642], ["O", 0.4675, 0.0713, 0.5822], ["Hf", 0.8426, 0.9241, 0.3967], ["O", 0.4992, 0.5121, 0.4446], ["O", 0.7155, 0.5654, 0.5874], ["O", 0.1237, 0.8173, 0.3827], ["O", 0.2868, 0.1456, 0.7094], ["O", 0.3953, 0.703, 0.4416], ["O", 0.7282, 0.3051, 0.7406], ["O", 0.7392, 0.4411, 0.3881], ["O", 0.6292, 0.9201, 0.6984], ["O", 0.6067, 0.5903, 0.3494], ["Zr", 0.5688, 0.3258, 0.7276], ["O", 0.5361, 0.8208, 0.8348], ["O", 0.9659, 0.603, 0.5693], ["Hf", 0.3558, 0.9636, 0.8082], ["O", 0.6681, 0.7648, 0.6481], ["O", 0.5249, 0.1838, 0.6698], ["O", 0.5815, 0.2259, 0.3405], ["O", 0.0303, 0.9561, 0.4115], ["O", 0.795, 0.2641, 0.2754], ["Zr", 0.1185, 0.5757, 0.5882], ["Zr", 0.1702, 0.1692, 0.6499], ["O", 0.326, 0.6802, 0.715], ["O", 0.2846, 0.0593, 0.8379], ["Zr", 0.7924, 0.703, 0.3036], ["O", 0.8922, 0.1061, 0.4079], ["O", 0.4436, 0.2484, 0.4086], ["O", 0.2016, 0.161, 0.3487], ["O", 0.9895, 0.686, 0.749], ["Zr", 0.8441, 0.1712, 0.3262], ["O", 0.9668, 0.1603, 0.5125], ["O", 0.0268, 0.2681, 0.3257], ["Zr", 0.6213, 0.8717, 0.2855], ["O", 0.0157, 0.3855, 0.5681], ["Zr", 0.6871, 0.882, 0.7773], ["O", 0.1555, 0.0727, 0.5346], ["O", 0.2241, 0.895, 0.7368], ["O", 0.2713, 0.0135, 0.3073], ["Zr", 0.5081, 0.2652, 0.5938], ["Zr", 0.2441, 0.7839, 0.4409], ["O", 0.6912, 0.9777, 0.3559], ["O", 0.2263, 0.2884, 0.4586], ["O", 0.1289, 0.6161, 0.3997], ["O", 0.5449, 0.7088, 0.7494], ["O", 0.4589, 0.9652, 0.8729], ["O", 0.8158, 0.3567, 0.4806], ["O", 0.2074, 0.3106, 0.5913], ["O", 0.2195, 0.7002, 0.2773], ["O", 0.9071, 0.4306, 0.6549], ["Zr", 0.6059, 0.0826, 0.7103], ["Zr", 0.8396, 0.196, 0.4662], ["Zr", 0.975, 0.0125, 0.5446], ["Zr", 0.8766, 0.4765, 0.7257], ["O", 0.4504, 0.3849, 0.5542], ["O", 0.3887, 0.9, 0.3943], ["Zr", 0.1655, 0.7009, 0.7357], ["O", 0.9276, 0.6041, 0.4602], ["O", 0.7549, 0.5333, 0.2761], ["O", 0.0946, 0.9484, 0.6646], ["O", 0.4564, 0.3268, 0.7836], ["O", 0.4969, 0.7606, 0.3432], ["O", 0.8175, 0.9258, 0.8322], ["O", 0.7232, 0.5133, 0.7203], ["Zr", 0.1562, 0.2839, 0.3779], ["Zr", 0.6817, 0.5628, 0.4189], ["O", 0.8446, 0.9102, 0.7223], ["O", 0.9412, 0.5031, 0.3339], ["Zr", 0.2842, 0.0136, 0.5372], ["Zr", 0.3921, 0.7159, 0.5293], ["O", 0.7518, 0.1428, 0.5422], ["Zr", 0.6258, 0.2609, 0.4243], ["Zr", 0.7863, 0.9546, 0.6513], ["O", 0.5892, 0.8753, 0.4952], ["Zr", 0.7903, 0.509, 0.529], ["O", 0.2839, 0.7651, 0.8053], ["Zr", 0.5388, 0.8906, 0.414], ["H", 0.8587, 0.9983, 0.2698], ["H", 0.4523, 0.9483, 0.2686], ["H", 0.3082, 0.7522, 0.2696], ["H", 0.4874, 0.4058, 0.2772], ["H", 0.5195, 0.8804, 0.8561], ["H", 0.7844, 0.1339, 0.7903], ["H", 0.1262, 0.1494, 0.9093], ["H", 0.5189, 0.0466, 0.8869]]}, "structure_after_r2scan": {"lattice_angstrom": [[12.271, 0.0, 0.0], [-6.135, 10.627, 0.0], [0.0, 0.0, 24.664]], "sites_fractional": [["Mo", 0.1699, 0.7348, 0.0751], ["Te", 0.8384, 0.4031, 0.0028], ["Te", 0.8366, 0.4045, 0.1487], ["Mo", 0.3393, 0.0701, 0.0759], ["Te", 0.0041, 0.7353, 0.0016], ["Te", 0.0038, 0.7354, 0.148], ["Mo", 0.1702, 0.2359, 0.0762], ["Te", 0.8384, 0.903, 0.0019], ["Te", 0.84, 0.9023, 0.147], ["Mo", 0.3379, 0.5692, 0.0759], ["Te", 0.0039, 0.2385, 0.0039], ["Te", 0.0026, 0.235, 0.1495], ["Mo", 0.5028, 0.9021, 0.0751], ["Te", 0.1707, 0.568, 0.0029], ["Te", 0.1714, 0.5696, 0.1489], ["Mo", 0.5036, 0.402, 0.0755], ["Te", 0.1745, 0.0705, 0.0035], ["Te", 0.171, 0.0685, 0.1487], ["Mo", 0.6713, 0.7362, 0.0747], ["Te", 0.3364, 0.4019, 0.0029], ["Te", 0.3375, 0.4025, 0.1489], ["Mo", 0.8378, 0.0693, 0.0753], ["Te", 0.5034, 0.7357, 0.0023], ["Te", 0.5068, 0.7375, 0.1481], ["Mo", 0.6714, 0.2367, 0.0754], ["Te", 0.3364, 0.9024, 0.0023], ["Te", 0.3357, 0.9018, 0.1477], ["Mo", 0.8368, 0.5698, 0.0749], ["Te", 0.5047, 0.2359, 0.0024], ["Te", 0.506, 0.2364, 0.1488], ["Mo", 0.0059, 0.9025, 0.0745], ["Te", 0.6697, 0.5686, 0.002], ["Te", 0.6702, 0.5701, 0.1478], ["Mo", 0.004, 0.4035, 0.0767], ["Te", 0.6705, 0.0692, 0.0025], ["Te", 0.67, 0.0687, 0.1478], ["O", 0.0548, 0.4878, 0.7485], ["Zr", 0.8318, 0.2696, 0.6005], ["O", 0.3072, 0.6044, 0.608], ["O", 0.8008, 0.2559, 0.3886], ["Zr", 0.3857, 0.1702, 0.3305], ["O", 0.3003, 0.4411, 0.3593], ["O", 0.471, 0.548, 0.655], ["O", 0.1605, 0.8551, 0.4848], ["Zr", 0.3882, 0.666, 0.7902], ["O", 0.7772, 0.8949, 0.569], ["O", 0.6191, 0.0801, 0.4533], ["O", 0.429, 0.9472, 0.714], ["O", 0.4295, 0.301, 0.2763], ["O", 0.885, 0.7157, 0.6661], ["O", 0.5333, 0.1371, 0.7744], ["O", 0.5015, 0.8369, 0.5958], ["Zr", 0.5578, 0.9893, 0.5438], ["Zr", 0.4528, 0.5911, 0.3864], ["O", 0.7636, 0.1226, 0.6516], ["Zr", 0.9425, 0.4504, 0.4174], ["O", 0.9687, 0.8144, 0.5466], ["Zr", 0.9721, 0.7796, 0.4617], ["O", 0.0242, 0.3383, 0.4461], ["O", 0.9918, 0.7572, 0.2961], ["Zr", 0.6794, 0.7621, 0.5112], ["Zr", 0.7474, 0.3713, 0.3078], ["O", 0.4323, 0.1687, 0.5118], ["O", 0.2645, 0.4931, 0.8054], ["O", 0.8661, 0.8802, 0.4781], ["O", 0.754, 0.6399, 0.4906], ["O", 0.1149, 0.6657, 0.6534], ["O", 0.9525, 0.2094, 0.7951], ["Zr", 0.9832, 0.0734, 0.8272], ["O", 0.5396, 0.3791, 0.6578], ["O", 0.2809, 0.487, 0.5199], ["Hf", 0.0919, 0.9305, 0.3385], ["O", 0.6576, 0.7746, 0.4236], ["O", 0.1957, 0.65, 0.5218], ["Zr", 0.4112, 0.3129, 0.476], ["Zr", 0.3733, 0.467, 0.5881], ["O", 0.791, 0.0118, 0.2649], ["O", 0.6817, 0.7511, 0.2691], ["O", 0.1594, 0.2667, 0.7054], ["Zr", 0.1186, 0.3481, 0.768], ["Zr", 0.0048, 0.8512, 0.729], ["O", 0.3166, 0.1338, 0.611], ["Hf", 0.3233, 0.0033, 0.6676], ["O", 0.1702, 0.2405, 0.8173], ["Zr", 0.1261, 0.319, 0.5134], ["O", 0.2212, 0.8829, 0.6041], ["Zr", 0.0807, 0.6639, 0.3258], ["O", 0.6236, 0.3869, 0.4759], ["Zr", 0.6715, 0.5813, 0.6593], ["Zr", 0.2766, 0.1765, 0.785], ["O", 0.0677, 1.0, 0.7795], ["O", 0.8348, 0.7127, 0.3885], ["O", 0.3831, 0.8804, 0.5067], ["O", 0.9747, 0.0653, 0.6221], ["O", 0.7168, 0.0545, 0.7767], ["O", 0.5141, 0.635, 0.5461], ["Zr", 0.0225, 0.7587, 0.6119], ["O", 0.9107, 0.9113, 0.3218], ["O", 0.0278, 0.0894, 0.9047], ["O", 0.7039, 0.3218, 0.5797], ["O", 0.4571, 0.8708, 0.2523], ["Hf", 0.4832, 0.7208, 0.6639], ["O", 0.4615, 0.05, 0.5884], ["Hf", 0.8427, 0.9015, 0.3978], ["O", 0.4964, 0.4951, 0.4446], ["O", 0.7185, 0.5516, 0.5887], ["O", 0.1158, 0.7987, 0.3853], ["O", 0.2813, 0.1259, 0.7078], ["O", 0.3903, 0.6892, 0.4427], ["O", 0.7456, 0.2959, 0.7296], ["O", 0.7364, 0.426, 0.3879], ["O", 0.621, 0.9082, 0.6966], ["O", 0.6046, 0.5777, 0.3508], ["Zr", 0.5751, 0.3136, 0.7305], ["O", 0.5407, 0.8151, 0.8315], ["O", 0.9642, 0.5894, 0.5678], ["Hf", 0.3854, 0.9703, 0.7992], ["O", 0.6684, 0.7497, 0.6492], ["O", 0.5251, 0.17, 0.6713], ["O", 0.5791, 0.2165, 0.3398], ["O", 0.0287, 0.942, 0.4129], ["O", 0.7929, 0.2531, 0.2752], ["Zr", 0.1092, 0.5538, 0.5905], ["Zr", 0.1634, 0.1508, 0.6477], ["O", 0.3291, 0.6717, 0.7136], ["O", 0.2968, 0.0509, 0.8262], ["Zr", 0.7863, 0.69, 0.3027], ["O", 0.844, 0.0627, 0.4082], ["O", 0.4378, 0.2263, 0.4102], ["O", 0.2012, 0.1464, 0.3502], ["O", 0.991, 0.6704, 0.7508], ["Zr", 0.8277, 0.1504, 0.3253], ["O", 0.9659, 0.1406, 0.5074], ["O", 0.0121, 0.235, 0.3335], ["Zr", 0.6029, 0.8586, 0.2827], ["O", 0.012, 0.3656, 0.5637], ["Zr", 0.6904, 0.87, 0.7746], ["O", 0.1525, 0.0566, 0.5364], ["O", 0.1976, 0.8766, 0.7285], ["O", 0.2684, 0.996, 0.309], ["Zr", 0.5092, 0.2519, 0.5961], ["Zr", 0.2378, 0.7649, 0.4426], ["O", 0.6486, 0.982, 0.3464], ["O", 0.2278, 0.2747, 0.4572], ["O", 0.1222, 0.5978, 0.401], ["O", 0.5447, 0.6954, 0.7477], ["O", 0.4752, 0.9674, 0.8663], ["O", 0.814, 0.3419, 0.4815], ["O", 0.2042, 0.2945, 0.5892], ["O", 0.215, 0.6876, 0.2793], ["O", 0.9275, 0.4255, 0.648], ["Zr", 0.6206, 0.0851, 0.7132], ["Zr", 0.8339, 0.1778, 0.466], ["Zr", 0.971, 0.9952, 0.544], ["Zr", 0.8877, 0.4722, 0.7194], ["O", 0.4507, 0.3699, 0.555], ["O", 0.3805, 0.8833, 0.3966], ["Zr", 0.1682, 0.6942, 0.7356], ["O", 0.9205, 0.5871, 0.4594], ["O", 0.7496, 0.5211, 0.2761], ["O", 0.0821, 0.9421, 0.6592], ["O", 0.452, 0.3194, 0.7793], ["O", 0.4951, 0.7474, 0.3443], ["O", 0.8187, 0.9126, 0.8296], ["O", 0.7272, 0.5002, 0.722], ["Zr", 0.1607, 0.2742, 0.3771], ["Zr", 0.6793, 0.5458, 0.4187], ["O", 0.8455, 0.9047, 0.7195], ["O", 0.936, 0.4847, 0.3341], ["Zr", 0.2834, 0.9979, 0.5382], ["Zr", 0.3861, 0.7003, 0.5301], ["O", 0.7497, 0.1248, 0.5422], ["Zr", 0.6217, 0.2442, 0.4239], ["Zr", 0.7835, 0.9438, 0.6502], ["O", 0.5812, 0.8592, 0.4967], ["Zr", 0.7882, 0.4939, 0.5286], ["O", 0.2926, 0.7668, 0.8009], ["Zr", 0.5355, 0.8818, 0.4127], ["H", 0.8479, 0.9779, 0.2689], ["H", 0.4307, 0.9261, 0.2681], ["H", 0.3011, 0.7447, 0.2669], ["H", 0.4793, 0.3912, 0.2732], ["H", 0.5285, 0.8769, 0.8537], ["H", 0.7981, 0.1274, 0.7891], ["H", 0.1058, 0.1655, 0.912], ["H", 0.5321, 0.0444, 0.8847]]}, "definitions": "The barrier for holes is the channel's valence edge less the insulator's, and that for electrons is the insulator's conduction edge less the channel's. By our own rule, the glass's valence edge passes over one filled level for every 20 anions, which in oxides usually puts it 0.2 to 0.7 eV under the highest, and with nitrogen can put it further. Its conduction edge passes over up to as many empty levels that are spread over fewer than ten atoms.", "run_times": ["r²SCAN and HSE06 on the channel in our DFT code, 2 runs (3 to 12 atoms): 17 to 235 s each on 16 vCPUs (AMD EPYC, Intel Xeon).", "melt, quench and vibrations of the glass with PET-MAD, 6 runs (99 atoms): 2,124 to 2,845 s each on 4 vCPUs (AMD EPYC).", "r²SCAN relaxation of the glass in our DFT code, 6 runs (99 atoms): 138 to 307 s each on 16 vCPUs (AMD EPYC).", "levels of the glass in our DFT code, once with HSE06 and twice with dielectric-dependent PBE0, 6 runs (99 atoms): 221 to 571 s each on 16 vCPUs (AMD EPYC, Intel Xeon).", "melt and quench of the film with PET-MAD, 16 runs (150 atoms): 2,402 to 4,695 s each on 4 vCPUs (AMD EPYC).", "relaxation of the sheet on the film with PET-MAD and D3, 16 runs (186 atoms): 472 to 1,298 s each on 4 vCPUs (AMD EPYC).", "r²SCAN+rVV10 relaxation of the stack in our DFT code, 16 runs (186 atoms): 109 to 322 s each on 16 vCPUs (AMD EPYC, Intel Xeon)."]}